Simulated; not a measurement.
{"material": "amorphous Ge₄₈Te₃₇S₁₅", "nominal_atomic_percent": {"Ge": 48.0, "S": 15.0, "Te": 37.0}, "how_its_cells_were_made": "A learned potential (a NEP) cooled 6 melts of about 100 atoms (starting temperature 1200 K) at 0.7 K/ps, under 0.3 GPa, and another, PET-MAD, annealed them. VASP, in r²SCAN+rVV10 without spin, then relaxed each glass's atoms and volume at 0 K. The melts were cooled under a load, which was chosen to bring six trial glasses near their measured densities. So fast a quench leaves more disorder than a real glass has, and the composition may really crystallise or unmix.", "cell": "Number 1 of 6. One cell's values scatter about the glass's.", "atoms_in_the_cell": {"Ge": 48, "S": 15, "Te": 37}, "structure": {"method": "A learned potential's quench, last relaxed in r²SCAN+rVV10 by our DFT code.", "cubic_cell_side_angstrom": 14.139, "positions_angstrom": {"Ge": [[1.94, 7.73, 12.33], [9.9, 3.06, 4.07], [7.91, 7.21, 5.29], [1.94, 0.92, 12.35], [0.16, 7.77, 9.56], [0.3, 12.01, 13.28], [2.41, 6.35, 9.15], [13.66, 3.49, 2.76], [5.67, 7.83, 10.89], [5.14, 6.89, 0.93], [12.13, 6.88, 4.46], [3.16, 10.29, 1.24], [13.0, 0.86, 0.16], [9.33, 1.76, 1.59], [1.66, 6.81, 2.07], [11.27, 7.08, 2.19], [2.81, 12.83, 7.06], [0.54, 13.26, 5.75], [9.55, 13.94, 6.73], [8.85, 13.04, 3.09], [13.87, 3.42, 10.38], [1.5, 2.16, 7.6], [7.6, 7.28, 0.8], [9.58, 10.24, 4.75], [9.19, 10.01, 12.41], [6.69, 4.82, 8.31], [9.01, 2.04, 7.65], [9.79, 11.43, 7.27], [6.97, 13.38, 0.01], [5.49, 6.18, 5.04], [4.9, 9.02, 7.72], [2.01, 1.97, 5.17], [6.31, 2.59, 5.47], [1.73, 13.69, 1.98], [6.39, 12.87, 7.99], [8.65, 12.0, 10.97], [13.58, 9.85, 7.21], [11.02, 5.88, 12.59], [3.78, 3.07, 2.1], [8.36, 9.7, 0.64], [0.48, 12.58, 9.59], [6.94, 3.09, 11.48], [9.41, 2.09, 11.26], [13.87, 10.28, 3.08], [11.87, 8.53, 10.13], [8.11, 8.0, 11.4], [5.43, 1.37, 0.16], [3.35, 2.17, 9.34]], "S": [[4.52, 9.5, 9.86], [5.07, 4.42, 6.62], [8.06, 6.34, 12.94], [5.2, 1.64, 12.01], [13.87, 0.08, 12.18], [0.92, 9.35, 11.04], [8.08, 11.2, 8.86], [0.35, 0.77, 4.15], [1.99, 3.0, 11.12], [8.67, 3.61, 6.02], [7.49, 13.38, 5.99], [7.49, 9.31, 4.48], [13.72, 12.87, 1.28], [7.59, 0.82, 2.9], [1.4, 11.07, 8.0]], "Te": [[0.88, 8.93, 0.48], [1.2, 2.27, 0.53], [3.05, 13.66, 9.88], [3.58, 4.97, 0.12], [4.74, 8.78, 13.22], [4.12, 7.98, 3.08], [6.63, 1.9, 8.69], [6.03, 4.3, 3.22], [10.9, 0.55, 4.58], [0.56, 4.61, 7.96], [10.45, 13.81, 10.62], [10.76, 3.12, 9.15], [10.74, 8.12, 6.25], [12.27, 4.32, 5.05], [10.78, 9.67, 1.93], [11.66, 9.24, 12.66], [11.8, 11.02, 9.05], [2.19, 11.31, 3.61], [11.13, 3.14, 13.0], [9.67, 13.41, 0.33], [0.37, 7.92, 4.46], [1.92, 4.31, 3.96], [13.16, 5.59, 1.02], [4.85, 5.31, 10.33], [6.6, 11.32, 1.74], [3.0, 12.52, 13.74], [6.28, 12.33, 11.8], [13.55, 0.47, 7.87], [13.71, 5.89, 11.56], [4.87, 11.17, 6.23], [12.69, 11.58, 5.27], [9.89, 6.67, 9.96], [7.49, 3.06, 0.11], [7.15, 7.76, 7.86], [4.14, 0.57, 4.89], [9.07, 5.76, 2.34], [3.05, 7.48, 6.79]]}}, "density": {"method": "The volume that VASP's r²SCAN+rVV10 gave after the learned potential's quench.", "known_error": "It was about 4% under the measured density in 32 chalcogenide glasses and films.", "g_per_cm3": 5.1}, "thermal_conductivity": {"method": "Calculated by the harmonic theory of Allen and Feldman, in r²SCAN+rVV10 without spin, by our plane-wave PAW DFT code. That relaxed the cell's atoms again at its volume, to 0.003 eV/Å, and found its force constants by perturbation theory, at 300 eV and Γ. They were interpolated to 4×4×4 wavevectors. The long-ranged forces of the Born charges are left out in this cell, where the filled and empty levels at that k-point, which may be a defect's, lie within 0.5 eV, and the levels there are smeared by 0.05 eV. A mode's diffusivity sums its couplings to the others by the heat flux, and we gave that sum's delta function a Gaussian's standard deviation of 0.38 meV, which is four spacings of the lower half of the modes. The modes have Bose–Einstein statistics, and the structure is frozen at every temperature. Anharmonicity, the long free paths of sound waves, any electrons' heat and a film's interfaces are left out.", "known_error": "It usually reads low, and it failed its check on changes. For about 35 chalcogenide glasses and films at room temperature, it gave a median of about 0.75 of the measured value, and 0.6 to 1.15 for eight in ten. Most bulk selenides read about 0.7, as did Ge₂Sb₂Te₅, the best-measured film, while one laboratory's films and two Te-rich glasses mostly read high. It followed the changes among bulk Ge–Ga–Se glasses, but among like tellurides it did worse than assuming none. Other temperatures are unchecked, and many such glasses soften or crystallise below 600 K.", "at_300_k_w_per_m_k": 0.176, "along_x_y_and_z_at_300_k_w_per_m_k": [0.163, 0.181, 0.186], "by_temperature_w_per_m_k": {"100 K": 0.161, "150 K": 0.17, "200 K": 0.174, "250 K": 0.175, "300 K": 0.176, "400 K": 0.177, "500 K": 0.178, "600 K": 0.178}}, "run_times": ["r²SCAN+rVV10 relaxation, perturbation theory and Allen–Feldman sums in our DFT code (100 atoms): 781 s on 16 vCPUs (AMD EPYC)."]}